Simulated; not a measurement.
{"fragment": "HN(CH3)2", "formula": "C2H7N", "face": "IrAl(110)", "about": "Part of a network of reactions for the thermal atomic layer deposition of IrAl on itself. The slab was cut from the crystal at rev-vdW-DF2's lattice (a = 3.006 Å), and is 6.5 Å thick, with its lowest 50% of atoms held and Al and Ir outermost. In rev-vdW-DF2 it had the lowest surface energy, by only 1 to 3%, of 8 endings of 5 low-index faces that aren't polar, each in its smallest cell, at chemical potentials midway between those of the film's equilibria with its two neighbouring solids. In rev-vdW-DF2's tests of this slab with Cl, CO and an adatom, a finer k-mesh than the energies' moved an energy of adsorption by up to 0.04 eV (2.2%), a wider cell (where the site was the same) by 0.02 eV (1.0%), and more held layers by 0.08 eV (4.1%), where the percentages are of those energies' mean size.", "method": "Plane-wave PAW DFT. rev-vdW-DF2 made the structures and vibrations, from starts that learned potentials proposed, and r²SCAN+rVV10, optB88-vdW and RPBE are single points on those structures. optB88-vdW is close kin to rev-vdW-DF2, so their agreement shows little, and RPBE has no dispersion, so it binds large fragments too weakly. A star marks what is adsorbed. Each fragment is alone in its cell on a clean face, where a film that grows is crowded and rough. Energies are electronic, with no zero-point energy unless they say so. The slab is Al32Ir32, with its lowest 32 atoms held, in a cell of 1.02 nm² by 22.5 Å, with a dipole correction. Its k-mesh is 2×2 shifted for structures and 3×3 for energies, which are extrapolated from a Gaussian smearing of 0.2 eV. Each energy had a search for lower electronic states. rev-vdW-DF2's also tested for a magnet, and the other methods have spin only where it found one. Free molecules and solids were relaxed in rev-vdW-DF2 too, in cells and meshes of their own, and each method has one cutoff for them and the slab. Atoms count as bonded within 1.22 times the sum of their covalent radii plus 0.1 Å, and hollows of different stacking aren't told apart. Wavenumbers are with the slab held still, so by the reduced mass the stretch of a bond to one of its atoms is too low, by up to about half where that atom is much the lighter.", "search": "The learned potential PET-MAD relaxed 112 starts, which were made by docking it at random sites. It then tried 64 changes to the lowest. Another learned potential relaxed 144 more starts. DFT relaxed 5 of the proposed structures.", "known_errors": ["Against 9 binding energies of H, O and small molecules on Ru, Rh and Ir, derived from measurements, the mean absolute error was 0.33 eV (29% of the mean size) in rev-vdW-DF2, 0.49 (43%) in r²SCAN+rVV10, 0.33 (29%) in optB88-vdW and 0.29 (25%) in RPBE. In rev-vdW-DF2, all of them were too strong. RPBE's error is mostly that of NH₃ and two alkanes, which it binds too weakly or not at all. In rev-vdW-DF2, 7 differences between them of over 0.2 eV (0.61 on average) were 25% off, and 100% had the right sign. So rev-vdW-DF2 missed our pass mark (0.2 eV and 25%, with differences under 50% off and 85% right in sign). Trends between faces are barely tested. No measured case had a halogen, a precursor or a large ligand, or was on Mo or a compound.", "A random 75 early fragments were searched again, about three times as hard and from another seed. In rev-vdW-DF2 that found a state over 0.1 eV lower (3% of a mean formation energy) in 6 of them, by at most 0.8 eV. The larger ones among them had had about 50 to 65 starts on PET-MAD, where later ones have 112."], "adsorption_energy_eV": {"reaction": "HN(CH3)2(g) → HN(CH3)2*", "rev-vdW-DF2": -1.19, "r²SCAN+rVV10": -1.29, "optB88-vdW": -1.26, "RPBE": -0.46, "range": "0.83 eV, 79% of their mean size (0.10 eV without RPBE)", "signs": "agree"}, "formation_energy_eV": {"reaction": "2 CH4(g) + NH3(g) → HN(CH3)2* + 2 H2(g)", "rev-vdW-DF2": 0.7, "r²SCAN+rVV10": 0.82, "optB88-vdW": 0.62, "RPBE": 1.73, "range": "1.11 eV, 115% of their mean size (0.20 eV without RPBE)", "signs": "agree"}, "desorption": {"about": "Whole, by detailed balance with an ideal gas, assuming that every collision sticks with no barrier, on 15 sites a nm². It may react sooner. The adsorbate's atoms vibrate harmonically on a rigid slab, with imaginary modes and those under 50 cm⁻¹ raised to that, which understates the entropy of what is loosely bound.", "°C": [200, 300, 400], "rev-vdW-DF2_zero_point_change_on_adsorbing_eV": 0.07, "free_energy_of_adsorption_at_10_Pa_eV": {"rev-vdW-DF2": [0.1, 0.35, 0.6], "r²SCAN+rVV10": [0.0, 0.25, 0.5], "optB88-vdW": [0.03, 0.28, 0.52], "RPBE": [0.83, 1.08, 1.33]}, "log10_rate_constant_per_s": {"rev-vdW-DF2": [5.1, 7.1, 8.5], "r²SCAN+rVV10": [4.1, 6.2, 7.7], "optB88-vdW": [4.4, 6.5, 7.9], "RPBE": [12.9, 13.5, 14.0], "range": [8.8, 7.3, 6.3], "range_without_RPBE": [1.0, 0.9, 0.8]}}, "in_rev-vdW-DF2": {"bonded": "N to 1 Al", "bonds_to_the_slab_Å": {"N5–Al(s)": [2.1]}, "own_bonds_Å": {"C1–N5": 1.48, "N5–C7": 1.48}, "bader_charge_e": -0.07, "bader_charges_e": {"C1": 0.29, "N5": -1.14, "C7": 0.29}, "work_function_eV": {"clean": 5.22, "with_it": 4.12}, "largest_move_of_a_slab_atom_Å": 0.35, "wavenumbers_cm-1": "35 56 76 183 215 242 253 370 419 870 979 997 1040 1095 1192 1226 1380 1393 1411 1424 1439 1441 1449 2921 2924 2996 3000 3015 3020 3276", "poses_and_their_eV_above_it_on_the_structures_mesh": [["N to 1 Al", 0.0], ["N to 1 Al", 0.02], ["N to 1 Ir", 0.09], ["N to 1 Ir", 0.12]], "structure_Å": "C1 0.00 0.00 3.11; H2 -1.05 -0.32 3.01; H3 0.64 -0.74 2.61; H4 0.26 0.07 4.18; N5 0.16 1.31 2.45; H6 1.15 1.58 2.51; C7 -0.66 2.35 3.12; H8 -1.72 2.10 3.00; H9 -0.48 3.33 2.65; H10 -0.41 2.41 4.20; Al(s) -0.03 1.28 0.35"}, "run_times": ["a search for a fragment's poses with the learned potential PET-MAD (74 atoms): 258 s on 16 vCPUs (Intel Xeon).", "relaxations with a learned potential, and not DFT (74 atoms): 17 s on one shared H100.", "rev-vdW-DF2 relaxation of a slab, 6 runs (64 to 74 atoms): 18 to 142 s each on 16 vCPUs (AMD EPYC, Intel Xeon).", "rev-vdW-DF2 single point on a slab, with a search for lower electronic states, 3 runs (64 to 74 atoms): 18 to 253 s each on 16 vCPUs (AMD EPYC, Intel Xeon).", "r²SCAN+rVV10 single point on a slab, with a search for lower electronic states, 2 runs (64 to 74 atoms): 67 to 213 s each on 16 vCPUs (AMD EPYC, Intel Xeon).", "optB88-vdW single point on a slab, with a search for lower electronic states, 2 runs (64 to 74 atoms): 24 to 31 s each on 16 vCPUs (AMD EPYC).", "RPBE single point on a slab, with a search for lower electronic states, 2 runs (64 to 74 atoms): 18 to 23 s each on 16 vCPUs (AMD EPYC).", "rev-vdW-DF2 force constants of an adsorbate by finite differences in the DFT code, 2 runs (74 atoms): 300 to 364 s each on 16 vCPUs (AMD EPYC)."]}